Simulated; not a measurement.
{"what": "Modifying a surface, as before an etch: H replaced by F, on 4H-SiC(000-1), with one H on each top C atom", "coverage": "12 exchanges in the cell, which is 12.2 per nm², or 1 for each (1×1) cell of the unreconstructed face", "series": "The coverage changes, through 1, 3, 6, 9 and 12 in the cell.", "method": "Plane-wave PAW DFT in our DFT code, with a smooth cutoff centred on 570 eV, a Γ-centred 3×3 mesh, a dipole correction, and Gaussian smearing of 0.02 eV, extrapolated to zero. Slabs and gases were relaxed in r²SCAN+rVV10. RPBE, rev-vdW-DF2 and HSE06 are single points on the r²SCAN+rVV10 structures and lattice, and of those only rev-vdW-DF2 has dispersion. The cell keeps the untreated lattice, so a modified layer can be strained. Energies have no zero-point, thermal or spin–orbit terms, and none is a barrier. Each slab's energy had a search for lower electronic states, spin-polarised ones included (a lighter one in HSE06). Each gas is the lowest of a few shapes, in each functional's own lowest spin, which needn't be the measured ground state.", "starting_surface": "C₄₈H₂₄Si₄₈, over 98.3 Å². The slab was cut from the bulk crystal, with 4 bilayers and an H-capped back. The lowest bilayer and its H are held. It ends on a hexagonally stacked bilayer, which is one of this polytype's two sorts of terrace.", "search": "Basin hopping with short anneals, on the learned potentials PET-MAD-XS and PET-MAD-S (1.6), which have no spin, tried 35,923 structures, with the added atoms on the surface, in its bonds and beneath it. From the lowest, 200 more were tried on another learned potential. The lowest structures at a neighbouring coverage (after a further search) and with other added elements were also tried here, first on a learned potential. The surface's own atoms could move, but none was added or lost beyond the exchange, which fixes only the net composition. A structure didn't count if a molecule had come off (but for a hydride that hydrogen bonds hold), if two like added atoms had bonded, if one lay among the held atoms, or if it stood over 6 Å above the starting top. DFT calculated 8 of them and relaxed 1, with PET-MAD-S choosing the optimiser's steps. The lowest in this cell needn't be the real surface's form, nor one that it can reach.", "known_errors": "This kind's check against measurements passed for structures, and missed for energies and levels. In r²SCAN+rVV10, 25 bond lengths of adatoms on metals, Si and Ge were off by a mean 1.3% (0.03 Å), and the commonest site was right in all 30 layers, though for I on Ni(100) the lowest structure was a rebuilt one, and not the measured overlayer. It overbound H, O, Cl and I on metals by a mean 12% of the bond to the free atom (0.41 eV in 14 cases, against a mark of 8%), and by 28% in the four with a halogen. On those 14, rev-vdW-DF2 erred by 12% and RPBE by 5%. They take the lowest calculated coverage, which can be below the measured one. In r²SCAN+rVV10, eight changes of a work function, ionisation energy or electron affinity were off by a mean 38% (0.51 eV, against a mark of 25%), and 11 of 12 measured signs were right. The largest error was 87% (2.6 eV), for O on diamond, where the search found a rebuilt layer that the real surface needn't have. No binding energy was checked on a semiconductor. Against nine measured enthalpies of reactions among main-group gases, the bare electronic energies were off by a mean 2% (0.16 eV) in r²SCAN+rVV10, 8% in RPBE, 5% in rev-vdW-DF2 and 2% in HSE06. Against four of tungsten's fluorides, which also lack spin–orbit coupling, r²SCAN+rVV10 overbound by a mean 7% (0.9 eV). Removal energies haven't been checked against measurements, and aren't etch rates. They can jump by several eV between coverages, with how well the hole heals. Of about 1,600 whose remaining atoms another calculation also reached, a fifth were over 10% lower with the rest in its lowest known form. RPBE's removal energies can be far below the others'. In one test each on Si, TiN and HfO₂, relaxing the slabs in RPBE at its own volume raised them by 1, 5 and 19% (up to 0.65 eV), which closed under a fifth of that difference. A second search, twice as hard and from another seed, ended over 0.05 eV a cell above or below the first in 3 of 78 plain overlayers, and in 33 of 76 rebuilt layers. Those 33 differed by a median 3% of the mean reaction energy (0.04 eV), and four by over 10%. On the same structures and one k-point, VASP differed from our DFT code by a mean 0.7% in both 173 reaction energies (0.01 eV) and 100 removal energies (0.03 eV). Lower structures can still have been missed. A rebuilt layer's shift of levels depends on the structure that its search ended in, which all the methods share. In 76 such layers a second search moved it by a mean 22% (0.24 eV) in r²SCAN+rVV10, and by up to 2 eV, with a change of sign. It moved 78 plain overlayers' shifts by a mean 4%, and seven of those by 0.05 to 0.5 eV.", "lowest_structure_in_r²SCAN+rVV10": "Back bonds broken in the cell, besides those of the atoms that were exchanged: 12. Added atoms that lie beneath a neighbour: 0. Atoms other than H, N, O, S and halogens that lie over 1.2 Å from the starting places that they best match: 12 C (up to 2.0 Å) and 12 Si (up to 1.8 Å). With so many moved, another matching of the atoms could give far fewer broken and new bonds. New bonds among the surface's own atoms: 12 C–C.", "reaction_energies_eV (negative is downhill)": [{"reaction": "H(surface) + HF(g) → F(surface) + H₂(g)", "mean_from_the_starting_surface": {"r²SCAN+rVV10": -0.09, "RPBE": 0.14, "rev-vdW-DF2": -0.12, "HSE06": 0.16}, "methods_on_its_sign": "they disagree, though the two with dispersion agree", "mean_from_9_to_12_in_the_cell": {"r²SCAN+rVV10": -1.26, "RPBE": -0.94, "rev-vdW-DF2": -1.12, "HSE06": -0.99}}, {"reaction": "H(surface) + 1/2 F₂(g) → F(surface) + 1/2 H₂(g)", "mean_from_the_starting_surface": {"r²SCAN+rVV10": -2.9, "RPBE": -2.56, "rev-vdW-DF2": -2.83, "HSE06": -2.74}, "methods_on_its_sign": "they agree"}], "taking_off_an_atom": {"about": "The energy to take one atom of the surface into the gas, alone or with ligands from within 5 Å. PET-MAD-S ranked up to 12 unlike atoms that have enough within that reach, mostly with only their own and the nearest others, and DFT relaxed what the easiest of those left behind. That had no further search, so each value is an upper bound on its reaction's energy in this cell. A lone atom was taken from a modified site. Bonds and moves are net changes, since a like atom can drop into the hole. Only these products were tried.", "from_this_surface": [{"leaves_as": "SiF(g)", "its_unpaired_electrons_in_r²SCAN+rVV10": 1, "energy_eV": {"r²SCAN+rVV10": 7.68, "RPBE": 6.28, "rev-vdW-DF2": 7.17, "HSE06": 7.51}, "methods_on_the_sign": "they agree", "bonds_cut": {"C–Si": 3}, "its_ligands": "It had 1 of its 1 ligand already.", "atoms_tried": 1, "largest_move_of_the_rest_Å": 0.24}, {"leaves_as": "SiF₄(g)", "its_unpaired_electrons_in_r²SCAN+rVV10": 0, "energy_eV": {"r²SCAN+rVV10": 8.72, "RPBE": 7.1, "rev-vdW-DF2": 8.32, "HSE06": 8.44}, "methods_on_the_sign": "they agree", "bonds_cut": {"C–Si": 3, "Si–F": 3}, "its_ligands": "It had 1 of its 4 ligands, and took 3 from other atoms.", "atoms_tried": 1, "largest_move_of_the_rest_Å": 0.38, "doubts": ["Some of these results are doubtful; see the notes after them."], "notes_on_the_results": {"doubts": ["In r²SCAN+rVV10 the program warned of: unconfirmed state.", "In RPBE the program warned of: unconfirmed state.", "In rev-vdW-DF2 the program warned of: unconfirmed state."]}}, {"leaves_as": "CF₄(g)", "its_unpaired_electrons_in_r²SCAN+rVV10": 0, "energy_eV": {"r²SCAN+rVV10": 13.96, "RPBE": 11.64, "rev-vdW-DF2": 12.94, "HSE06": 13.2}, "methods_on_the_sign": "they agree", "bonds_cut": {"C–Si": 3, "C–C": 1, "Si–F": 4}, "net_bonds_gained_by_the_rest": {"Si–Si": 1, "C–Si": 1}, "its_ligands": "It had none of its 4 ligands, and took 4 from other atoms.", "atoms_tried": 1, "largest_move_of_the_rest_Å": 0.78}], "from_the_starting_surface": [{"leaves_as": "Si(g)", "its_unpaired_electrons_in_r²SCAN+rVV10": 2, "energy_eV": {"r²SCAN+rVV10": 12.43, "RPBE": 11.65, "rev-vdW-DF2": 12.36, "HSE06": 12.65}, "methods_on_the_sign": "they agree", "bonds_cut": {"C–Si": 4}, "atoms_tried": 1, "largest_move_of_the_rest_Å": 0.59, "with_the_rest_in_its_lowest_known_form": {"about": "Another calculation reached a lower structure of the remaining atoms, by taking SiH₄ off the surface with added H (4 in the cell). Getting there from this one may take several hops, which weren't calculated.", "energy_eV": {"r²SCAN+rVV10": 11.87, "RPBE": 10.19, "rev-vdW-DF2": 10.94, "HSE06": 11.71}}}]}, "the_modified_layer": {"about": "All in r²SCAN+rVV10, as means over each group. For the surface's own atoms, two numbers are the values before and after the modification. Bonds are judged by distance. A back bond joins two of the starting surface's atoms, other than H and terminal groups, and counts as broken once it's 25% longer or another atom has gone into it. ICOHP (more negative for a stronger covalent bond, and not a bond energy) and the bond order ICOBI come from our DFT code's own, still provisional projection, and compare only between bonds of the same elements. Bader's charges are left out where their basins are in doubt. Löwdin's depend on the projection, and show only trends.", "added_atoms": [{"atoms": "12 F, bonded to 1 Si", "height_over_those_Å": 1.58, "Bader_charge_e": -0.85, "Löwdin_charge_e": -0.44, "F–Si": {"length_Å": 1.582, "ICOHP_eV": -9.11, "ICOBI": 0.7}}], "lowest_and_highest_added_atom_over_the_starting_top_Å": [0.26, 0.26], "mean_distance_to_the_nearest_like_added_atom_Å": {"F": 3.07}, "the_surface's_atoms": [{"atoms": "12 Si, bonded to 1 F of the added atoms", "rise_Å": 0.38, "Bader_charge_e": [2.91, 3.03], "change_of_Löwdin_charge_e": 0.25, "back_bonds_an_atom": {"before": 4.0, "kept": 3.0, "broken": 1.0}, "kept_back_bonds": {"to": "C", "length_Å": [1.873, 1.879], "ICOHP_eV": [-7.27, -7.25], "ICOBI": [0.843, 0.807]}}], "broken_back_bonds_in_the_cell": 12}, "levels_eV": {"about": "The edges are the highest filled and lowest empty levels on the mesh, from the vacuum over the top face. The whole slab's are often states of its untreated back, so the upper half's take only levels with a third or more of their weight above about the starting slab's middle, and can jump by 1 eV or more as a level crosses that share. They are a thin slab's, which may be surface states, and aren't the bulk's ionisation energy or electron affinity.", "edges": {"r²SCAN+rVV10": {"before": {"whole_slab": [-4.09, -1.16], "upper_half": [-4.09, -1.16]}, "after": {"whole_slab": [-7.25, -5.51], "upper_half": [-7.25, -5.51]}}, "HSE06": {"before": {"whole_slab": [-4.46, -0.96], "upper_half": [-4.46, -0.96]}, "after": {"whole_slab": [-7.85, -5.51], "upper_half": [-7.85, -5.51]}}}, "rise_of_the_vacuum_level_over_the_held_atoms'_potential": {"r²SCAN+rVV10": 4.35, "RPBE": 4.2, "rev-vdW-DF2": 4.19, "HSE06": 4.55}}, "other_structures": {"others_that_r²SCAN+rVV10_relaxed_to_within_0.01_to_0.2_eV_a_cell": 0}, "structure": {"about": "Relaxed in r²SCAN+rVV10, in Cartesian Å, and without its 72 deepest atoms.", "cell": [[10.652, 0.0, 0.0], [-5.326, 9.225, 0.0], [0.0, 0.0, 30.0]], "added": ["F 3.55 6.15 13.00", "F 6.21 4.61 13.00", "F 8.88 3.07 13.00", "F 6.21 7.69 13.00", "F 0.89 1.54 13.00", "F 3.55 9.22 13.00", "F 6.21 1.54 13.00", "F 3.55 3.07 13.00", "F -1.78 9.22 13.00", "F -1.78 6.15 13.00", "F 0.89 7.69 13.00", "F 0.89 4.61 13.00"], "others": ["Si -1.78 6.15 11.42", "Si -1.78 9.22 11.42", "Si 0.89 1.54 11.42", "Si 0.89 4.61 11.42", "Si 0.89 7.69 11.42", "Si 3.55 3.07 11.42", "Si 3.55 6.15 11.42", "Si 3.55 9.22 11.42", "Si 6.21 1.54 11.42", "Si 6.21 4.61 11.42", "Si -4.44 7.69 11.42", "Si -1.78 3.07 11.42", "C -3.55 6.15 10.80", "C -3.55 9.22 10.80", "C -0.89 1.54 10.80", "C -0.89 4.61 10.80", "C -0.89 7.69 10.80", "C 1.78 3.07 10.80", "C 1.78 6.15 10.80", "C 1.78 9.22 10.80", "C 4.44 1.54 10.80", "C 4.44 4.61 10.80", "C 4.44 7.69 10.80", "C 7.10 3.07 10.80", "C -0.89 4.61 9.17", "C -0.89 7.69 9.17", "C -3.55 9.22 9.17", "C 4.44 1.54 9.17", "C 4.44 4.61 9.17", "C 4.44 7.69 9.17", "C 1.78 9.22 9.17", "C 7.10 3.07 9.17", "C 7.10 6.15 9.17", "C 1.78 3.07 9.17", "C 1.78 6.15 9.17", "C 9.76 1.54 9.17"]}, "run_times": ["r²SCAN+rVV10 relaxation of the starting surface in our DFT code, with other functionals' single points (120 atoms): 1,054 s on 16 vCPUs (Intel Xeon).", "r²SCAN+rVV10 relaxations of a gas in our DFT code, with other functionals' single points, 7 runs (1 to 5 atoms): 29 to 1,851 s each on 8 vCPUs (AMD EPYC).", "relaxations with the treatment undone, on the learned potential PET-MAD-S (1.6): 92 s on 16 vCPUs (AMD EPYC).", "r²SCAN+rVV10 relaxations of the surfaces that products leave behind, in our DFT code, with other functionals' single points, 2 runs (115 to 119 atoms): 2,658 to 14,248 s each on 16 vCPUs (Intel Xeon).", "HSE06 single points in our DFT code, from r²SCAN+rVV10's states, 2 runs (115 to 120 atoms): 54 to 128 s each on one H100.", "basin hopping on the learned potentials PET-MAD-XS and PET-MAD-S (1.6), 3 runs (120 atoms): 2,733 to 3,353 s each on 16 vCPUs (AMD EPYC).", "random changes to structures, with no calculation: 8 s on 4 vCPUs (AMD EPYC).", "relaxations with a learned potential, and not DFT, 3 runs (120 atoms): 1 to 16 s each on one shared H100.", "r²SCAN+rVV10 relaxations of a coverage's candidates in our DFT code, with other functionals' single points (120 atoms): 1,227 s on 16 vCPUs (Intel Xeon)."]}